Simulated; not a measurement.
{"pair": "Al–K", "atomic_numbers": [13, 19], "series": ["Short-range repulsion between Al and another atom", "Short-range repulsion between K and another atom"], "about": "The energy of two neutral atoms as they're pushed together, over that of the separate atoms in the same method. It sets how an ion scatters and slows in plasma etching, sputtering and implantation. Each value is that of the lowest electronic state found with the nuclei at rest. A real collision can be too fast to stay in that state, and can eject electrons, and in a solid the neighbours change the last few eV.", "method": "All-electron calculations in PySCF, spin-unrestricted, with scalar relativity (spin-free X2C), Gaussian nuclei, density fitting and no spin–orbit coupling. The basis is Dyall's uncontracted all-electron triple-zeta one, to which we added even-tempered diffuse functions, and d and f functions in its gaps. It has no counterpoise correction. Of the functionals, r²SCAN is the main one, and only ωB97M-V has a term for dispersion.", "search": "At each distance r²SCAN searched the spins and the numbers of filled σ, π, δ and φ orbitals, in the like double-zeta basis, with real orbitals and the symmetry C2v. It moved one electron at a time, tried the neighbouring distances' configurations and orbitals, and tried opposite spins on the two atoms. The other methods ranked up to twelve of its configurations within 2 eV of its lowest, in that basis. Its own lowest few and each of theirs were then run in the triple-zeta basis, where each method gives its lowest. They all start from r²SCAN's orbitals, so they can miss a state that it puts higher or lacks, as where Hartree–Fock would part the two spins further, or slide into another of the same symmetry. No solution's stability was tested, so one may be a saddle point, and too high. For each free atom, up to eight within 2 eV were run in every method. A d-block atom was also run from every high-spin filling of its s and d orbitals, and of their hybrids. Under about 100 eV, Hartree–Fock then made a like search of its own for the pair, and gives the lower of its two results. MP2 and CCSD(T) weren't run on that search's states.", "correlated_methods": "CCSD(T) is unrestricted MP2 in the triple-zeta basis, plus the difference between CCSD(T) and MP2 in the double-zeta one, without its highest empty orbitals. For the pair it's the lowest over the configurations that are lowest in r²SCAN, ωB97M-V or MP2. A run with an amplitude over 0.6 has broken down, and isn't counted, for the pair or for an atom. CCSD(T) also needs the same Hartree–Fock determinant in both bases. So under 100 eV it isn't given where a jump in the difference between their MP2 correlation energies suggests otherwise, as at about 0.2% of points. MP2 and CCSD(T) correlate all 32 electrons.", "formulas": "ZBL, Kr–C and Molière aren't calculations of this pair. They're the general screened Coulomb formulas that simulators of sputtering and implantation use, with the last two on Firsov's screening length, as in SDTrimSP's manual (Mutzke et al., report IPP 2019-02).", "numerical_checks": "A sample of 89 pairs was searched again, about twice as widely. Atoms with open d shells are the hardest to search, and there is one such atom in 39 of those pairs, and two in 14. Of the sample's 1845 distances, the second search was over 0.05 eV lower at 5 (at worst by 0.08 eV, for Mg–La at 2.2 Å, or 4% of its energy of 2.11 eV), and the first at 4 (at worst by 0.12 eV, for Br–Zr at 2 Å, or 7.1% of its energy of -1.67 eV). At 24 test geometries of 12 pairs, a much finer grid, exact integrals on the same density, and dropping fewer nearly dependent functions each moved r²SCAN's repulsion by at most 0.004 eV, and at most 0.7%.", "lab_check": "This sort of pair hasn't been checked against measurements, which we have only for pairs of noble gases. Pairs of noble gases missed our check against 26 curves of 14 pairs, which were fitted to the scattering of fast beams between 1954 and 1974, and mostly come from one review (Leonas, Sov. Phys. Usp. 15, 266 (1973)). At the middles of those curves, from 0.4 to 78 eV, r²SCAN's closest approach is off by a mean 5.4% (the mark was 5%, the signed mean is +3.7% and the worst 13%), CCSD(T)'s by 5.4% and the ZBL formula's by 9.7%. In its changes between pairs, of a mean 0.61 Å, r²SCAN is off by 21% (the mark was a third), with the right sign in 219 of the 222 over 0.1 Å.", "free_atoms_in_r²SCAN": {"Al": {"spin": 1, "highest_filled_level_eV": -3.33}, "K": {"spin": 1, "highest_filled_level_eV": -2.59}}, "energies_eV": [{"distance_Å": 0.125, "r²SCAN": 12266.0, "LDA": 12249.7, "PBE0": 12265.0, "ωB97M-V": 12269.2, "Hartree–Fock": 12280.1, "MP2": 12269.4, "CCSD(T)": 12270.8, "ZBL": 11795.8, "Kr–C": 12127.8, "Molière": 11606.8}, {"distance_Å": 0.15, "r²SCAN": 8946.2, "LDA": 8931.0, "PBE0": 8945.1, "ωB97M-V": 8949.2, "Hartree–Fock": 8958.7, "MP2": 8949.5, "CCSD(T)": 8950.5, "ZBL": 8572.3, "Kr–C": 8843.9, "Molière": 8476.7}, {"distance_Å": 0.2, "r²SCAN": 5161.1, "LDA": 5148.0, "PBE0": 5159.9, "ωB97M-V": 5163.4, "Hartree–Fock": 5171.7, "MP2": 5162.5, "CCSD(T)": 5163.8, "ZBL": 4973.6, "Kr–C": 5192.8, "Molière": 5002.9}, {"distance_Å": 0.25, "r²SCAN": 3242.6, "LDA": 3230.9, "PBE0": 3241.4, "ωB97M-V": 3244.2, "Hartree–Fock": 3251.6, "MP2": 3243.1, "CCSD(T)": 3244.3, "ZBL": 3131.3, "Kr–C": 3322.5, "Molière": 3238.4}, {"distance_Å": 0.3, "r²SCAN": 2197.3, "LDA": 2186.3, "PBE0": 2196.0, "ωB97M-V": 2198.4, "Hartree–Fock": 2205.6, "MP2": 2197.7, "CCSD(T)": 2198.7, "ZBL": 2082.2, "Kr–C": 2247.6, "Molière": 2233.1}, {"distance_Å": 0.35, "r²SCAN": 1587.8, "LDA": 1577.8, "PBE0": 1586.7, "ωB97M-V": 1588.7, "Hartree–Fock": 1596.6, "MP2": 1588.6, "CCSD(T)": 1589.6, "ZBL": 1441.4, "Kr–C": 1581.0, "Molière": 1611.6}, {"distance_Å": 0.4, "r²SCAN": 1164.2, "LDA": 1156.5, "PBE0": 1163.7, "ωB97M-V": 1165.3, "Hartree–Fock": 1172.3, "MP2": 1165.4, "CCSD(T)": 1166.3, "ZBL": 1029.6, "Kr–C": 1145.1, "Molière": 1202.7}, {"distance_Å": 0.45, "r²SCAN": 844.1, "LDA": 837.9, "PBE0": 843.7, "ωB97M-V": 844.9, "Hartree–Fock": 849.7, "MP2": 844.6, "CCSD(T)": 845.0, "ZBL": 754.3, "Kr–C": 848.7, "Molière": 920.5}, {"distance_Å": 0.5, "r²SCAN": 624.1, "LDA": 618.8, "PBE0": 623.8, "ωB97M-V": 624.7, "Hartree–Fock": 628.9, "MP2": 624.4, "CCSD(T)": 624.6, "ZBL": 564.3, "Kr–C": 640.9, "Molière": 718.1}, {"distance_Å": 0.6, "r²SCAN": 365.9, "LDA": 361.9, "PBE0": 365.8, "ωB97M-V": 366.5, "Hartree–Fock": 370.1, "MP2": 366.3, "CCSD(T)": 366.4, "ZBL": 332.1, "Kr–C": 382.4, "Molière": 455.3}, {"distance_Å": 0.7, "r²SCAN": 233.5, "LDA": 230.1, "PBE0": 233.5, "ωB97M-V": 234.0, "Hartree–Fock": 237.5, "MP2": 234.1, "CCSD(T)": 234.1, "ZBL": 205.7, "Kr–C": 239.3, "Molière": 299.8}, {"distance_Å": 0.8, "r²SCAN": 159.5, "LDA": 156.6, "PBE0": 159.5, "ωB97M-V": 159.9, "Hartree–Fock": 163.3, "MP2": 160.3, "CCSD(T)": 160.1, "ZBL": 132.4, "Kr–C": 155.4, "Molière": 202.4}, {"distance_Å": 0.9, "r²SCAN": 113.2, "LDA": 111.0, "PBE0": 113.3, "ωB97M-V": 113.7, "Hartree–Fock": 116.3, "MP2": 114.1, "CCSD(T)": 113.9, "ZBL": 87.75, "Kr–C": 103.9, "Molière": 139.1}, {"distance_Å": 1.0, "r²SCAN": 79.43, "LDA": 77.4, "PBE0": 79.49, "ωB97M-V": 79.97, "Hartree–Fock": 82.71, "MP2": 80.27, "CCSD(T)": 80.25, "ZBL": 59.55, "Kr–C": 71.17, "Molière": 96.91}, {"distance_Å": 1.1, "r²SCAN": 54.17, "LDA": 52.47, "PBE0": 54.27, "ωB97M-V": 54.69, "Hartree–Fock": 57.2, "MP2": 54.91, "CCSD(T)": 54.93, "ZBL": 41.21, "Kr–C": 49.66, "Molière": 68.22}, {"distance_Å": 1.2, "r²SCAN": 36.69, "LDA": 35.32, "PBE0": 36.84, "ωB97M-V": 37.21, "Hartree–Fock": 39.38, "MP2": 37.41, "CCSD(T)": 37.42, "ZBL": 29.0, "Kr–C": 35.18, "Molière": 48.43}, {"distance_Å": 1.3, "r²SCAN": 24.98, "LDA": 23.9, "PBE0": 25.18, "ωB97M-V": 25.5, "Hartree–Fock": 27.36, "MP2": 25.71, "CCSD(T)": 25.71, "ZBL": 20.71, "Kr–C": 25.23, "Molière": 34.63}, {"distance_Å": 1.4, "r²SCAN": 17.22, "LDA": 16.38, "PBE0": 17.46, "ωB97M-V": 17.75, "Hartree–Fock": 19.34, "MP2": 17.97, "CCSD(T)": 17.95, "ZBL": 14.99, "Kr–C": 18.27, "Molière": 24.91}, {"distance_Å": 1.5, "r²SCAN": 12.07, "LDA": 11.41, "PBE0": 12.33, "ωB97M-V": 12.59, "Hartree–Fock": 13.97, "MP2": 12.82, "CCSD(T)": 12.79, "ZBL": 10.98, "Kr–C": 13.34, "Molière": 18.01}, {"distance_Å": 1.6, "r²SCAN": 8.603, "LDA": 8.079, "PBE0": 8.866, "ωB97M-V": 9.116, "Hartree–Fock": 10.31, "MP2": 9.339, "CCSD(T)": 9.292, "ZBL": 8.138, "Kr–C": 9.808, "Molière": 13.08}, {"distance_Å": 1.8, "r²SCAN": 4.51, "LDA": 4.157, "PBE0": 4.752, "ωB97M-V": 4.992, "Hartree–Fock": 5.924, "MP2": 5.182, "CCSD(T)": 5.125, "ZBL": 4.609, "Kr–C": 5.386, "Molière": 6.974}, {"distance_Å": 2.0, "r²SCAN": 2.335, "LDA": 2.073, "PBE0": 2.533, "ωB97M-V": 2.756, "Hartree–Fock": 3.513, "MP2": 2.91, "CCSD(T)": 2.851, "ZBL": 2.707, "Kr–C": 3.006, "Molière": 3.766}, {"distance_Å": 2.2, "r²SCAN": 1.074, "LDA": 0.878, "PBE0": 1.232, "ωB97M-V": 1.425, "Hartree–Fock": 2.056, "MP2": 1.551, "CCSD(T)": 1.494, "ZBL": 1.641, "Kr–C": 1.698, "Molière": 2.055}, {"distance_Å": 2.4, "r²SCAN": 0.328, "LDA": 0.198, "PBE0": 0.465, "ωB97M-V": 0.629, "Hartree–Fock": 1.157, "MP2": 0.733, "CCSD(T)": 0.68, "ZBL": 1.021, "Kr–C": 0.968, "Molière": 1.13}, {"distance_Å": 2.6, "r²SCAN": -0.094, "LDA": -0.198, "PBE0": 0.044, "ωB97M-V": 0.188, "Hartree–Fock": 0.63, "MP2": 0.275, "CCSD(T)": 0.226, "ZBL": 0.649, "Kr–C": 0.556, "Molière": 0.626}, {"distance_Å": 2.8, "r²SCAN": -0.4, "LDA": -0.558, "PBE0": -0.319, "ωB97M-V": -0.161, "Hartree–Fock": 0.33, "MP2": -0.135, "CCSD(T)": -0.163, "ZBL": 0.42, "Kr–C": 0.322, "Molière": 0.349}], "closest_approach": {"about": "The turning point of a head-on collision with that energy in the centre-of-mass frame, by interpolating each method's energies.", "values": [{"energy_eV": 1, "distance_Å": {"r²SCAN": 2.216, "LDA": 2.173, "PBE0": 2.25, "ωB97M-V": 2.293, "Hartree–Fock": 2.449, "MP2": 2.322, "CCSD(T)": 2.308, "ZBL": 2.409, "Kr–C": 2.388, "Molière": 2.441}, "formulas'_errors_in_%_of_r²SCAN's_distance": {"ZBL": 8.7, "Kr–C": 7.8, "Molière": 10.2}, "of_the_methods_but_Hartree–Fock": {"spread_in_%_of_r²SCAN's_distance": 6.7, "against_ZBL": "all stop the atoms closer together"}}, {"energy_eV": 3, "distance_Å": {"r²SCAN": 1.926, "LDA": 1.896, "PBE0": 1.948, "ωB97M-V": 1.972, "Hartree–Fock": 2.06, "MP2": 1.99, "CCSD(T)": 1.983, "ZBL": 1.96, "Kr–C": 2.001, "Molière": 2.075}, "formulas'_errors_in_%_of_r²SCAN's_distance": {"ZBL": 1.8, "Kr–C": 3.9, "Molière": 7.7}, "of_the_methods_but_Hartree–Fock": {"spread_in_%_of_r²SCAN's_distance": 4.8, "against_ZBL": "they disagree on the sign"}}, {"energy_eV": 10, "distance_Å": {"r²SCAN": 1.555, "LDA": 1.538, "PBE0": 1.563, "ωB97M-V": 1.571, "Hartree–Fock": 1.61, "MP2": 1.578, "CCSD(T)": 1.577, "ZBL": 1.531, "Kr–C": 1.594, "Molière": 1.685}, "formulas'_errors_in_%_of_r²SCAN's_distance": {"ZBL": -1.6, "Kr–C": 2.5, "Molière": 8.3}, "of_the_methods_but_Hartree–Fock": {"spread_in_%_of_r²SCAN's_distance": 2.6, "against_ZBL": "all stop the atoms farther apart"}}, {"energy_eV": 30, "distance_Å": {"r²SCAN": 1.252, "LDA": 1.242, "PBE0": 1.254, "ωB97M-V": 1.257, "Hartree–Fock": 1.274, "MP2": 1.258, "CCSD(T)": 1.258, "ZBL": 1.19, "Kr–C": 1.247, "Molière": 1.343}, "formulas'_errors_in_%_of_r²SCAN's_distance": {"ZBL": -4.9, "Kr–C": -0.4, "Molière": 7.3}, "of_the_methods_but_Hartree–Fock": {"spread_in_%_of_r²SCAN's_distance": 1.3, "against_ZBL": "all stop the atoms farther apart"}}, {"energy_eV": 100, "distance_Å": {"r²SCAN": 0.936, "LDA": 0.93, "PBE0": 0.936, "ωB97M-V": 0.937, "Hartree–Fock": 0.945, "MP2": 0.938, "CCSD(T)": 0.938, "ZBL": 0.868, "Kr–C": 0.91, "Molière": 0.991}, "formulas'_errors_in_%_of_r²SCAN's_distance": {"ZBL": -7.3, "Kr–C": -2.7, "Molière": 5.9}, "of_the_methods_but_Hartree–Fock": {"spread_in_%_of_r²SCAN's_distance": 0.9, "against_ZBL": "all stop the atoms farther apart"}}, {"energy_eV": 300, "distance_Å": {"r²SCAN": 0.642, "LDA": 0.639, "PBE0": 0.642, "ωB97M-V": 0.643, "Hartree–Fock": 0.645, "MP2": 0.643, "CCSD(T)": 0.643, "ZBL": 0.62, "Kr–C": 0.651, "Molière": 0.7}, "formulas'_errors_in_%_of_r²SCAN's_distance": {"ZBL": -3.4, "Kr–C": 1.3, "Molière": 9.0}, "of_the_methods_but_Hartree–Fock": {"spread_in_%_of_r²SCAN's_distance": 0.5, "against_ZBL": "all stop the atoms farther apart"}}, {"energy_eV": 1000, "distance_Å": {"r²SCAN": 0.4236, "LDA": 0.4225, "PBE0": 0.4235, "ωB97M-V": 0.4237, "Hartree–Fock": 0.4246, "MP2": 0.4237, "CCSD(T)": 0.4238, "ZBL": 0.4045, "Kr–C": 0.4222, "Molière": 0.4341}, "formulas'_errors_in_%_of_r²SCAN's_distance": {"ZBL": -4.5, "Kr–C": -0.3, "Molière": 2.5}, "of_the_methods_but_Hartree–Fock": {"spread_in_%_of_r²SCAN's_distance": 0.3, "against_ZBL": "all stop the atoms farther apart"}}, {"energy_eV": 3000, "distance_Å": {"r²SCAN": 0.2593, "LDA": 0.2589, "PBE0": 0.2593, "ωB97M-V": 0.2594, "Hartree–Fock": 0.2597, "MP2": 0.2594, "CCSD(T)": 0.2594, "ZBL": 0.255, "Kr–C": 0.2625, "Molière": 0.2597}, "formulas'_errors_in_%_of_r²SCAN's_distance": {"ZBL": -1.7, "Kr–C": 1.2, "Molière": 0.1}, "of_the_methods_but_Hartree–Fock": {"spread_in_%_of_r²SCAN's_distance": 0.2, "against_ZBL": "all stop the atoms farther apart"}}]}, "momentum_transfer_cross_section": {"about": "The classical scattering integral of 1 − cos θ over the impact area, at that energy in the centre-of-mass frame, by our own quadrature. A calculated curve counts only where it's positive, so the pair's attraction is left out. The nuclear stopping is the energy that the moving atom loses to one at rest, integrated over the impact area, and so is that area times half its loss in a head-on collision. It's for the elements' mean masses, and leaves out electronic stopping.", "values": [{"energy_eV": 100, "area_Å²": {"r²SCAN": 3.36, "LDA": 3.31, "PBE0": 3.36, "ωB97M-V": 3.37, "Hartree–Fock": 3.43, "MP2": 3.37, "CCSD(T)": 3.37, "ZBL": 2.9, "Kr–C": 3.2, "Molière": 3.78}, "formulas'_errors_in_%_of_r²SCAN's_area": {"ZBL": -13.7, "Kr–C": -4.9, "Molière": 12.4}, "nuclear_stopping": {"Al on K": {"energy_in_the_laboratory_eV": 169, "eV_Å²": {"r²SCAN": 274.0, "ZBL": 237.0}}, "K on Al": {"energy_in_the_laboratory_eV": 245, "eV_Å²": {"r²SCAN": 398.0, "ZBL": 343.0}}}}, {"energy_eV": 300, "area_Å²": {"r²SCAN": 1.72, "LDA": 1.7, "PBE0": 1.72, "ωB97M-V": 1.72, "Hartree–Fock": 1.74, "MP2": 1.73, "CCSD(T)": 1.72, "ZBL": 1.54, "Kr–C": 1.7, "Molière": 2.0}, "formulas'_errors_in_%_of_r²SCAN's_area": {"ZBL": -10.4, "Kr–C": -1.3, "Molière": 16.4}, "nuclear_stopping": {"Al on K": {"energy_in_the_laboratory_eV": 507, "eV_Å²": {"r²SCAN": 422.0, "ZBL": 378.0}}, "K on Al": {"energy_in_the_laboratory_eV": 735, "eV_Å²": {"r²SCAN": 611.0, "ZBL": 548.0}}}}, {"energy_eV": 1000, "area_Å²": {"r²SCAN": 0.749, "LDA": 0.744, "PBE0": 0.748, "ωB97M-V": 0.749, "Hartree–Fock": 0.753, "MP2": 0.749, "CCSD(T)": 0.749, "ZBL": 0.693, "Kr–C": 0.76, "Molière": 0.842}, "formulas'_errors_in_%_of_r²SCAN's_area": {"ZBL": -7.4, "Kr–C": 1.5, "Molière": 12.4}, "nuclear_stopping": {"Al on K": {"energy_in_the_laboratory_eV": 1690, "eV_Å²": {"r²SCAN": 611.0, "ZBL": 566.0}}, "K on Al": {"energy_in_the_laboratory_eV": 2449, "eV_Å²": {"r²SCAN": 886.0, "ZBL": 820.0}}}}, {"energy_eV": 3000, "area_Å²": {"r²SCAN": 0.315, "LDA": 0.314, "PBE0": 0.315, "ωB97M-V": 0.316, "Hartree–Fock": 0.317, "MP2": 0.315, "CCSD(T)": 0.316, "ZBL": 0.296, "Kr–C": 0.318, "Molière": 0.325}, "formulas'_errors_in_%_of_r²SCAN's_area": {"ZBL": -6.2, "Kr–C": 1.0, "Molière": 2.9}, "nuclear_stopping": {"Al on K": {"energy_in_the_laboratory_eV": 5070, "eV_Å²": {"r²SCAN": 773.0, "ZBL": 725.0}}, "K on Al": {"energy_in_the_laboratory_eV": 7347, "eV_Å²": {"r²SCAN": 1120.0, "ZBL": 1050.0}}}}]}, "electronic_states": {"about": "In r²SCAN. The screening is the energy as a share of the bare nuclei's repulsion. The spin is the excess of electrons with one spin over those with the other, or 2S. Where S² is well over S(S + 1), the determinant mixes several spin states, and its spin needn't be the true ground state's. Other methods' spins are given where their lowest configuration's differs. A dipole is positive if the second atom's end is. The next configuration's energy is over the lowest's, and is given only where one that was run lies within 1 eV. It has to differ in its numbers of σ, π, δ or φ electrons, or of doubly filled orbitals.", "values": [{"distance_Å": 0.125, "screening": 0.431, "electrons": "16 σ, 12 π, 4 δ", "spin": 0, "S²": 0.0, "highest_filled_level_eV": -3.83, "dipole_D": -3.22, "spin_in_other_methods": {"Hartree–Fock": 2}, "next_configuration_eV": 0.02, "starts_tried": 10}, {"distance_Å": 0.15, "screening": 0.377, "electrons": "15 σ, 13 π, 4 δ", "spin": 2, "S²": 2.0, "highest_filled_level_eV": -3.22, "dipole_D": -1.58, "spin_in_other_methods": {"LDA": 0, "PBE0": 0, "ωB97M-V": 0, "MP2": 0, "CCSD(T)": 0}, "next_configuration_eV": 0.11, "starts_tried": 12}, {"distance_Å": 0.2, "screening": 0.29, "electrons": "16 σ, 12 π, 4 δ", "spin": 0, "S²": 0.0, "highest_filled_level_eV": -1.99, "dipole_D": -1.71, "spin_in_other_methods": {"Hartree–Fock": 2}, "starts_tried": 8}, {"distance_Å": 0.25, "screening": 0.228, "electrons": "16 σ, 12 π, 4 δ", "spin": 0, "S²": 0.0, "highest_filled_level_eV": -5.42, "dipole_D": 1.26, "starts_tried": 6}, {"distance_Å": 0.3, "screening": 0.185, "electrons": "16 σ, 12 π, 4 δ", "spin": 0, "S²": 0.0, "highest_filled_level_eV": -6.84, "dipole_D": 1.59, "starts_tried": 6}, {"distance_Å": 0.35, "screening": 0.156, "electrons": "16 σ, 12 π, 4 δ", "spin": 0, "S²": 0.0, "highest_filled_level_eV": -7.07, "dipole_D": 1.54, "starts_tried": 7}, {"distance_Å": 0.4, "screening": 0.131, "electrons": "17 σ, 12 π, 3 δ", "spin": 2, "S²": 2.01, "highest_filled_level_eV": -5.67, "dipole_D": 0.09, "starts_tried": 14}, {"distance_Å": 0.45, "screening": 0.107, "electrons": "17 σ, 12 π, 3 δ", "spin": 2, "S²": 2.0, "highest_filled_level_eV": -4.39, "dipole_D": -0.91, "next_configuration_eV": 0.08, "starts_tried": 13}, {"distance_Å": 0.5, "screening": 0.0877, "electrons": "18 σ, 12 π, 2 δ", "spin": 0, "S²": 1.0, "highest_filled_level_eV": -5.64, "dipole_D": 1.74, "spin_in_other_methods": {"LDA": 2, "PBE0": 2, "ωB97M-V": 2, "Hartree–Fock": 2, "MP2": 2, "CCSD(T)": 2}, "next_configuration_eV": 0.71, "starts_tried": 13}, {"distance_Å": 0.6, "screening": 0.0617, "electrons": "18 σ, 12 π, 2 δ", "spin": 0, "S²": 1.0, "highest_filled_level_eV": -5.11, "dipole_D": 2.31, "spin_in_other_methods": {"LDA": 2, "PBE0": 2, "ωB97M-V": 2, "Hartree–Fock": 2, "MP2": 2, "CCSD(T)": 2}, "next_configuration_eV": 0.87, "starts_tried": 16}, {"distance_Å": 0.7, "screening": 0.046, "electrons": "18 σ, 12 π, 2 δ", "spin": 0, "S²": 1.0, "highest_filled_level_eV": -4.05, "dipole_D": 2.86, "spin_in_other_methods": {"LDA": 2, "PBE0": 2, "ωB97M-V": 2, "Hartree–Fock": 2, "MP2": 2, "CCSD(T)": 2}, "next_configuration_eV": 0.74, "starts_tried": 19}, {"distance_Å": 0.8, "screening": 0.0359, "electrons": "18 σ, 12 π, 2 δ", "spin": 0, "S²": 1.0, "highest_filled_level_eV": -3.05, "dipole_D": 2.99, "spin_in_other_methods": {"LDA": 2, "PBE0": 2, "ωB97M-V": 2, "Hartree–Fock": 2, "MP2": 2, "CCSD(T)": 2}, "next_configuration_eV": 0.65, "starts_tried": 18}, {"distance_Å": 0.9, "screening": 0.0286, "electrons": "18 σ, 13 π, 1 δ", "spin": 2, "S²": 2.07, "highest_filled_level_eV": -2.94, "dipole_D": 4.93, "next_configuration_eV": 0.17, "starts_tried": 20}, {"distance_Å": 1.0, "screening": 0.0223, "electrons": "18 σ, 14 π", "spin": 2, "S²": 2.02, "highest_filled_level_eV": -3.0, "dipole_D": 5.54, "spin_in_other_methods": {"Hartree–Fock": 0}, "next_configuration_eV": 0.23, "starts_tried": 17}, {"distance_Å": 1.1, "screening": 0.0168, "electrons": "18 σ, 14 π", "spin": 2, "S²": 2.03, "highest_filled_level_eV": -2.97, "dipole_D": 5.6, "starts_tried": 16}, {"distance_Å": 1.2, "screening": 0.0124, "electrons": "18 σ, 14 π", "spin": 2, "S²": 2.03, "highest_filled_level_eV": -3.02, "dipole_D": 5.79, "starts_tried": 16}, {"distance_Å": 1.3, "screening": 0.00913, "electrons": "18 σ, 14 π", "spin": 2, "S²": 2.04, "highest_filled_level_eV": -3.1, "dipole_D": 6.04, "starts_tried": 17}, {"distance_Å": 1.4, "screening": 0.00678, "electrons": "18 σ, 14 π", "spin": 2, "S²": 2.04, "highest_filled_level_eV": -3.17, "dipole_D": 6.28, "starts_tried": 17}, {"distance_Å": 1.5, "screening": 0.00509, "electrons": "18 σ, 14 π", "spin": 2, "S²": 2.05, "highest_filled_level_eV": -3.2, "dipole_D": 6.49, "starts_tried": 17}, {"distance_Å": 1.6, "screening": 0.00387, "electrons": "18 σ, 14 π", "spin": 2, "S²": 2.05, "highest_filled_level_eV": -3.21, "dipole_D": 6.64, "starts_tried": 17}, {"distance_Å": 1.8, "screening": 0.00228, "electrons": "18 σ, 14 π", "spin": 2, "S²": 2.05, "highest_filled_level_eV": -3.13, "dipole_D": 6.77, "starts_tried": 13}, {"distance_Å": 2.0, "screening": 0.00131, "electrons": "18 σ, 14 π", "spin": 2, "S²": 2.05, "highest_filled_level_eV": -3.01, "dipole_D": 6.8, "starts_tried": 12}, {"distance_Å": 2.2, "screening": 0.000665, "electrons": "18 σ, 14 π", "spin": 2, "S²": 2.04, "highest_filled_level_eV": -2.89, "dipole_D": 6.9, "next_configuration_eV": 0.79, "starts_tried": 12}, {"distance_Å": 2.4, "screening": 0.000221, "electrons": "18 σ, 14 π", "spin": 2, "S²": 2.03, "highest_filled_level_eV": -2.77, "dipole_D": 7.17, "next_configuration_eV": 0.43, "starts_tried": 12}, {"distance_Å": 2.6, "screening": -6.84e-05, "electrons": "18 σ, 14 π", "spin": 2, "S²": 2.02, "highest_filled_level_eV": -2.66, "dipole_D": 7.62, "next_configuration_eV": 0.13, "starts_tried": 14}, {"distance_Å": 2.8, "screening": -0.000315, "electrons": "19 σ, 13 π", "spin": 2, "S²": 2.01, "highest_filled_level_eV": -2.84, "dipole_D": 6.03, "next_configuration_eV": 0.1, "starts_tried": 16}]}, "convergence_with_the_basis": [{"distance_Å": 0.25, "r²SCAN_eV": {"double_zeta": 3270.0, "triple_zeta": 3242.6, "quadruple_zeta": 3240.6}, "triple_over_quadruple_in_%": 0.1}, {"distance_Å": 0.6, "r²SCAN_eV": {"double_zeta": 370.2, "triple_zeta": 365.9, "quadruple_zeta": 365.6}, "triple_over_quadruple_in_%": 0.1}, {"distance_Å": 1.3, "r²SCAN_eV": {"double_zeta": 25.27, "triple_zeta": 24.98, "quadruple_zeta": 24.94}, "triple_over_quadruple_in_%": 0.1}, {"distance_Å": 2.0, "r²SCAN_eV": {"double_zeta": 2.412, "triple_zeta": 2.335, "quadruple_zeta": 2.326}, "triple_over_quadruple_in_%": 0.4}], "against_VASP": {"about": "How close VASP's PAW files can come. These are other runs than those above: r²SCAN without spin and with Fermi smearing of 0.3 eV, for the pair and its atoms, so that both codes treat spin and occupations alike. The values are free energies. VASP had its PBE-made files, a cubic box of 11 Å and the stated cutoff. Its error is against PySCF with all electrons, and includes those of its frozen cores, its overlapping spheres, its cutoff and its box, and that of PySCF's basis. The box's reached 3.5% in tests with Cs, at 3 eV. VASP's error is given as a percentage only where the all-electron repulsion is over 3 eV. A null is a run that didn't converge or finish, as VASP's may not where its spheres overlap far.", "values": [{"distance_Å": 0.7, "all_electrons_eV": 234.2, "VASP_eV": {"Al and K_pv at 400 eV": 63.55, "Al and K_sv at 400 eV": 108.5, "Al_sv_GW and K_sv_GW at 900 eV": 242.0}, "error_in_%": {"Al and K_pv at 400 eV": -72.9, "Al and K_sv at 400 eV": -53.7, "Al_sv_GW and K_sv_GW at 900 eV": 3.3}}, {"distance_Å": 0.8, "all_electrons_eV": 160.1, "VASP_eV": {"Al and K_pv at 400 eV": 40.85, "Al and K_sv at 400 eV": 77.7, "Al_sv_GW and K_sv_GW at 900 eV": 154.5}, "error_in_%": {"Al and K_pv at 400 eV": -74.5, "Al and K_sv at 400 eV": -51.5, "Al_sv_GW and K_sv_GW at 900 eV": -3.5}}, {"distance_Å": 0.9, "all_electrons_eV": 113.5, "VASP_eV": {"Al and K_pv at 400 eV": 29.26, "Al and K_sv at 400 eV": 61.67, "Al_sv_GW and K_sv_GW at 900 eV": 103.8}, "error_in_%": {"Al and K_pv at 400 eV": -74.2, "Al and K_sv at 400 eV": -45.6, "Al_sv_GW and K_sv_GW at 900 eV": -8.5}}, {"distance_Å": 1.0, "all_electrons_eV": 79.75, "VASP_eV": {"Al and K_pv at 400 eV": 23.78, "Al and K_sv at 400 eV": 52.46, "Al_sv_GW and K_sv_GW at 900 eV": 71.7}, "error_in_%": {"Al and K_pv at 400 eV": -70.2, "Al and K_sv at 400 eV": -34.2, "Al_sv_GW and K_sv_GW at 900 eV": -10.1}}, {"distance_Å": 1.1, "all_electrons_eV": 54.66, "VASP_eV": {"Al and K_pv at 400 eV": 20.82, "Al and K_sv at 400 eV": 42.6, "Al_sv_GW and K_sv_GW at 900 eV": 50.7}, "error_in_%": {"Al and K_pv at 400 eV": -61.9, "Al and K_sv at 400 eV": -22.1, "Al_sv_GW and K_sv_GW at 900 eV": -7.2}}, {"distance_Å": 1.2, "all_electrons_eV": 37.2, "VASP_eV": {"Al and K_pv at 400 eV": 18.3, "Al and K_sv at 400 eV": 32.16, "Al_sv_GW and K_sv_GW at 900 eV": 35.66}, "error_in_%": {"Al and K_pv at 400 eV": -50.8, "Al and K_sv at 400 eV": -13.5, "Al_sv_GW and K_sv_GW at 900 eV": -4.1}}, {"distance_Å": 1.3, "all_electrons_eV": 25.51, "VASP_eV": {"Al and K_pv at 400 eV": 15.7, "Al and K_sv at 400 eV": 23.61, "Al_sv_GW and K_sv_GW at 900 eV": 25.06}, "error_in_%": {"Al and K_pv at 400 eV": -38.4, "Al and K_sv at 400 eV": -7.4, "Al_sv_GW and K_sv_GW at 900 eV": -1.7}}, {"distance_Å": 1.4, "all_electrons_eV": 17.77, "VASP_eV": {"Al and K_pv at 400 eV": 13.09, "Al and K_sv at 400 eV": 17.2, "Al_sv_GW and K_sv_GW at 900 eV": 17.7}, "error_in_%": {"Al and K_pv at 400 eV": -26.3, "Al and K_sv at 400 eV": -3.2, "Al_sv_GW and K_sv_GW at 900 eV": -0.4}}, {"distance_Å": 1.5, "all_electrons_eV": 12.63, "VASP_eV": {"Al and K_pv at 400 eV": 10.63, "Al and K_sv at 400 eV": 12.55, "Al_sv_GW and K_sv_GW at 900 eV": 12.65}, "error_in_%": {"Al and K_pv at 400 eV": -15.8, "Al and K_sv at 400 eV": -0.7, "Al_sv_GW and K_sv_GW at 900 eV": 0.1}}, {"distance_Å": 1.6, "all_electrons_eV": 9.166, "VASP_eV": {"Al and K_pv at 400 eV": 8.464, "Al and K_sv at 400 eV": 9.229, "Al_sv_GW and K_sv_GW at 900 eV": 9.196}, "error_in_%": {"Al and K_pv at 400 eV": -7.7, "Al and K_sv at 400 eV": 0.7, "Al_sv_GW and K_sv_GW at 900 eV": 0.3}}, {"distance_Å": 1.8, "all_electrons_eV": 5.069, "VASP_eV": {"Al and K_pv at 400 eV": 5.157, "Al and K_sv at 400 eV": 5.152, "Al_sv_GW and K_sv_GW at 900 eV": 5.106}, "error_in_%": {"Al and K_pv at 400 eV": 1.7, "Al and K_sv at 400 eV": 1.6, "Al_sv_GW and K_sv_GW at 900 eV": 0.7}}, {"distance_Å": 2.0, "all_electrons_eV": 2.86, "VASP_eV": {"Al and K_pv at 400 eV": 3.025, "Al and K_sv at 400 eV": 2.935, "Al_sv_GW and K_sv_GW at 900 eV": 2.906}}]}, "run_times": ["a free atom's levels in PySCF, in r²SCAN and then Hartree–Fock, to choose its frozen core, 2 runs (1 atoms): 2 to 3 s each on 16 vCPUs (AMD EPYC).", "all-electron runs of a free atom in PySCF: a search of its configurations in r²SCAN, and then LDA, PBE0, ωB97M-V, Hartree–Fock, MP2 and CCSD(T), 2 runs (1 atoms): 16 to 30 s each on 16 vCPUs (AMD EPYC).", "all-electron runs of the pair at each distance in PySCF: a search of its configurations in r²SCAN, and then LDA, PBE0, ωB97M-V, Hartree–Fock, MP2 and CCSD(T) (2 atoms): 2,361 s on 16 vCPUs (AMD EPYC).", "a search of the pair's configurations, in all-electron Hartree–Fock in PySCF (2 atoms): 192 s on 16 vCPUs (AMD EPYC).", "all-electron r²SCAN single points without spin in PySCF, of the pair and its atoms (2 atoms): 31 s on 16 vCPUs (AMD EPYC)."]}